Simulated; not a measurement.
{"formula": "Y2Ni3RuGa4", "space_group": "P-4m2", "property": "Bader charges", "method": {"name": "r²SCAN, with Bader's analysis of the density", "program": "our DFT code", "known_error": "In our tests on over 100 crystals, our DFT code's and VASP's mean charges of an element differed by 0.01 e in the median, and by about 0.3 e at most, in perchlorates, where our DFT code's match a calculation with all the electrons."}, "notes": ["Sites are numbered by element in the order of the structure's list, and are given only where an element's atoms differ by 0.05 e or more.", "A Bader charge is not an oxidation state: in a salt it's usually smaller, and in an alloy it also counts how the atoms share the space.", "Our own script averages the atoms' charges, and gives any maximum of the density on a bond between two like atoms of a non-metal or metalloid to those atoms.", "Electrons between the atoms, as in an electride, count as an atom's unless the density has a maximum there."], "values": {"mean_charges_e": {"Y": 1.77, "Ni": -0.71, "Ru": -0.92, "Ga": -0.12}, "charges_of_unlike_sites_e": {"Ni1": -0.49, "Ni2": -0.83, "Ga1": -0.09, "Ga2": -0.09, "Ga3": -0.14}, "mean_basin_volumes_Å3": {"Y": 15.3, "Ni": 16.3, "Ru": 20.1, "Ga": 16.1}}, "structure": {"cell": {"a": 4.138, "c": 9.577}, "sites": [["Y", "2g", 0, 0.5, 0.2438], ["Ni", "1a", 0, 0, 0], ["Ni", "2g", 0, 0.5, 0.6242], ["Ru", "1b", 0.5, 0.5, 0], ["Ga", "1c", 0.5, 0.5, 0.5], ["Ga", "1d", 0, 0, 0.5], ["Ga", "2g", 0, 0.5, 0.8678]], "relaxed_in": "r²SCAN", "starting_structure": "a calculated one from the Alexandria database"}, "ground_state": {"method": "r²SCAN", "program": "our DFT code", "energy_above_hull_meV_per_atom": 9, "magnetic_order": "none"}, "run_times": {"this_property": ["Our DFT code, r²SCAN single point with Bader charges (10 atoms, 576 k-points): 55 s on 4 vCPUs (AMD EPYC)."]}}